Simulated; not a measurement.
{"formula": "ZnSnSi2O6", "space_group": "C2/c", "property": "orbital make-up of the electronic states", "method": {"name": "r²SCAN, with Löwdin's projections of the states", "program": "our DFT code", "known_error": "In our tests on 61 crystals, our DFT code and VASP agreed within 0.05 eV on a centre and 1 point on a share nine times in ten, but another choice of orbitals often changes a share by 10 to 60% of itself, and typically moves a centre by 0.1 eV, or by 0.3 for an early metal's d and 0.7 for a metal's p."}, "notes": ["Our DFT code projects the states on free atoms' orbitals, made orthogonal by Löwdin's method, and our own script averages over energy, so counts and shares are approximate.", "A shell's centre is the mean energy of the middle 80% of its filled states, over all its element's atoms, and its marks are the means around their 10% and 90% points. Its count includes its share of the bonds, so a formally empty shell has one too.", "What a shell has below the lowest energy that is counted, as in the 2s bands of N, O and F, is left out, so its count can be short.", "In our tests against measurement (in arXiv:1505.05245 and arXiv:2007.11150), r²SCAN put the d states of Zn and Cd 1.6 to 3.2 eV too high.", "Energies are from the valence-band top, and states are counted down to −12 eV, or −17 for Zn 3d and Sn 5s. A shell may have gaps between its marks, so its centre is a mean and needn't be a level. Weight in a distant band can pull a mark far out, and the centre too.", "The shares of the highest filled and the lowest empty state are means over any states that are degenerate with them. Those within 0.3 eV can differ, since a flatter band nearby can outweigh that state.", "The rest of the states lies in shells that aren't named, such as most elements' outer s, or in no orbital, as between the atoms. Most metals' empty p shells aren't projected on, so their neighbours' counts and shares take in part of that weight.", "These states are calculated without spin–orbit coupling, which would split Sn 5p.", "The remaining notes are on the crystal's structure and ground state.", "The gap in r²SCAN is typically 20 to 30% too narrow, by our tests."], "structure": {"cell": {"a": 10.816, "b": 9.629, "c": 5.438, "beta": 110.21}, "sites": [["Zn", "4e", 0, 0.2132, 0.25], ["Sn", "4e", 0, 0.6498, 0.25], ["Si", "8f", 0.2285, 0.0944, 0.7193], ["O", "8f", 0.0905, 0.1812, 0.6179], ["O", "8f", 0.1441, 0.3071, 0.1671], ["O", "8f", 0.2278, 0.0084, 0.4586]], "relaxed_in": "r²SCAN", "starting_structure": "a calculated one from the Alexandria database"}, "values": {"filled_shells": {"Zn 3d": {"electrons_per_atom": 9.9, "centre_eV": -5.48, "lower_mark_eV": -6.8, "upper_mark_eV": -3.2}, "Sn 5s": {"electrons_per_atom": 1.6, "centre_eV": -3.65, "lower_mark_eV": -8.2, "upper_mark_eV": -0.1}, "Sn 5p": {"electrons_per_atom": 1.1, "centre_eV": -3.59, "lower_mark_eV": -6.8, "upper_mark_eV": -0.3}, "Si 3p": {"electrons_per_atom": 0.9, "centre_eV": -5.99, "lower_mark_eV": -8.6, "upper_mark_eV": -3.2}, "O 2p": {"electrons_per_atom": 5.2, "centre_eV": -4.23, "lower_mark_eV": -8.0, "upper_mark_eV": -1.9}}, "shares_within_0.3_eV_of_the_valence_band_top_percent": {"Sn 5s": 44, "O 2p": 38, "Sn 5p": 13, "Si 3p": 2, "Zn 3d": 1, "the rest": 4}, "shares_within_0.3_eV_of_the_conduction_band_bottom_percent": {"Sn 5p": 59, "O 2p": 12, "Si 3p": 3, "Sn 5s": 1, "the rest": 24}, "shares_of_the_highest_filled_state_percent": {"Sn 5s": 48, "O 2p": 34, "Sn 5p": 12, "Si 3p": 1, "Zn 3d": 1, "the rest": 4}, "shares_of_the_lowest_empty_state_percent": {"Sn 5p": 60, "O 2p": 8, "Si 3p": 4, "the rest": 27}}, "ground_state": {"method": "r²SCAN", "program": "our DFT code", "energy_above_hull_meV_per_atom": 86, "magnetic_order": "none"}, "run_times": {"this_property": ["Our DFT code, r²SCAN single point with density of states (20 atoms, 80 k-points, 704-point k-mesh for the density of states): 37 s on 16 vCPUs (AMD EPYC)."]}}